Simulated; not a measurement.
{"reaction": "WO3 → WO2 + O", "what": "Loss of O from tungsten trioxide as an atom, in the gas", "about": "Each species is calculated as one uncharged molecule in vacuum, in its lowest form found, whatever its form in a real solid, liquid or vapour. Molecules are chosen to fill series, and some have never been made.", "series": ["Loss of O from MO3 as an atom, in the gas", "Loss of O from WOₙ as an atom, in the gas"], "method": {"program": "The DFT code, in Gaussian basis sets, with all electrons and scalar relativity (X2C).", "structures": "Shapes, conformers and spins were searched with the learned potential OrbMol-v2. The lowest few of each spin were then relaxed in PBE0-D3(BJ), which also gave the harmonic vibrations. That used x2c-TZVPPall on C and H, and the energies' basis on other atoms.", "energies": "Single points on those structures, each with a search for lower electronic states, in x2c-TZVPPall (quadruple zeta from K on) with added diffuse functions, and with no counterpoise correction. Open shells are unrestricted, and so is a singlet where that lowers it. Each species has the spin that is lowest in ωB97M-V, which is the main method. ωB97M(2) is a double hybrid. Its second-order term can fail badly for a partly filled d shell, above all in the first row.", "CCSD(T)": "On restricted Hartree–Fock orbitals, in x2c-TZVPPall, plus MP2's change on going to x2c-QZVPPall with added diffuse functions. Hf to Hg instead have cc-pwCVTZ-PP and cc-pwCVQZ-PP, with core potentials. The valence is correlated, with any shells just under it, and the rest is frozen. It isn't extrapolated to a complete basis.", "thermal_terms": "An ideal gas at 1 bar, of rigid rotors with PBE0-D3(BJ)'s unscaled harmonic vibrations. The entropy of modes under about 100 cm⁻¹ is damped by Grimme's formula. Only one conformer counts, so entropies and free energies of floppy molecules are rough. All the methods share these terms, and the spin–orbit shift.", "charges_and_bond_orders": "Intrinsic charges and spin populations come from the DFT code's own form of intrinsic atomic orbitals, and bond orders are Wiberg–Mayer indices in similar orbitals.", "spin_orbit_coupling": "Its shift is that of self-consistent two-component PBE0, in a triple-zeta basis with spin–orbit core potentials on heavy atoms. A light degenerate radical has its first-order lowering instead, and a free F, Cl or Br atom has its hydride's shift plus that lowering (an atom's from the DFT code's built-in PBE atom)."}, "check_against_measurements": "This reaction counts as unchecked, as the check had too few cases like it. On 30 measured transition metals' bond enthalpies (nearly all to F, Cl or methyl, and none of them to Zr or Hf), ωB97M-V is off by a mean of 18 kJ/mol (4.8%), and passes the marks that were set beforehand.", "check_of_the_search": "Of 139 random reactions that were searched again, with 2.5 times the effort and other random starts, 0 of 263 species and 2 of 32 saddles came out over 4 kJ/mol lower. The largest fall in a barrier was 41 kJ/mol (13%). The reaction enthalpies moved by a mean of 0.1 kJ/mol (0.04%). That leaves out 1 whose repeat hadn't ended.", "doubts": ["Some of these results are doubtful; see the notes after them."], "products_less_reactants": {"enthalpy_at_298_K_kJ_per_mol": {"ωB97M-V": 574.9, "PBE0-D3(BJ)": 583.5, "r²SCAN-D4": 611.2, "ωB97M(2)": 594.5, "CCSD(T)": 577.4}, "agreement": "The 5 values agree on its sign. They span 36 kJ/mol, or 6% of ωB97M-V's.", "its_parts_kJ_per_mol": {"ωB97M-V electronic energy": 582.7, "spin–orbit shift": -3.2, "PBE0-D3(BJ) zero-point energy": -9.2, "heating to 298 K": 4.5}, "PBE0-D3(BJ)_entropy_at_298_K_J_per_mol_K": 145, "ωB97M-V_Gibbs_energy_at_1_bar_kJ_per_mol": {"298 K": 532, "500 K": 502, "700 K": 473}, "D3(BJ)_dispersion's_part_of_PBE0's_value_kJ_per_mol": 2.5}, "the_broken_bond_in_PBE0-D3(BJ)": {"ligand": "O", "distances_Å": {"W–O": 1.71}, "bond_order": 1.78, "relaxed_force_constant_N_per_m": 847, "ligand's_intrinsic_charge_e": -0.6, "ligand's_Bader_charge_e": -0.9, "electronic_energy_to_part_the_unrelaxed_fragments_kJ_per_mol": 595, "their_relaxation_afterwards_kJ_per_mol": {"the rest": -6, "the ligand": 0}}, "ceilings_on_the_rate": {"method": "A rough ceiling, as no path was searched: the equilibrium constant, times the rate at which the two products would rejoin if every collision of hard spheres 5 Å across did so, and at most kT/h. A barrier to rejoining, a change of spin or the need to line up makes the real rate lower, perhaps by powers of ten. It's the forward rate alone, in the high-pressure limit, so a small molecule at a reactor's pressure can be far slower, and a surface far faster. The rates aren't checked against measurements, and an error of 10 kJ/mol changes one 8-fold at 300 °C. The methods share their entropies, whose error can be tenfold too, and isn't in the spread.", "200 °C": {"log10_of_the_rate_per_s": {"ωB97M-V": -45.9, "PBE0-D3(BJ)": -46.8, "r²SCAN-D4": -49.9, "ωB97M(2)": -48.0, "CCSD(T)": -46.1}, "spread_across_methods_in_powers_of_ten": 4.0, "in_ωB97M-V": {"set_by": "the products' parting", "ΔH_kJ_per_mol": 575, "log10_of_the_prefactor_of_exp(−ΔH/RT)_per_s": 17.7}}, "300 °C": {"log10_of_the_rate_per_s": {"ωB97M-V": -34.8, "PBE0-D3(BJ)": -35.6, "r²SCAN-D4": -38.1, "ωB97M(2)": -36.6, "CCSD(T)": -35.1}, "spread_across_methods_in_powers_of_ten": 3.3, "in_ωB97M-V": {"set_by": "the products' parting", "ΔH_kJ_per_mol": 576, "log10_of_the_prefactor_of_exp(−ΔH/RT)_per_s": 17.6}}, "400 °C": {"log10_of_the_rate_per_s": {"ωB97M-V": -27.1, "PBE0-D3(BJ)": -27.7, "r²SCAN-D4": -29.9, "ωB97M(2)": -28.6, "CCSD(T)": -27.3}, "spread_across_methods_in_powers_of_ten": 2.8, "in_ωB97M-V": {"set_by": "the products' parting", "ΔH_kJ_per_mol": 575, "log10_of_the_prefactor_of_exp(−ΔH/RT)_per_s": 17.6}}}, "species": [{"species": "WO3", "name": "tungsten trioxide", "formula": "O3W", "spin": "singlet", "starts_relaxed": {"by the learned potential": 16, "by DFT, until clearly higher": 3}, "in_PBE0-D3(BJ)": {"bonds_to_the_centre": [{"ligand": "O", "count": 3, "distances_Å": {"W–O": 1.71}, "bond_order": 1.78, "relaxed_force_constant_N_per_m": 847, "ligand's_intrinsic_charge_e": -0.6}], "angles_degrees": {"O–W–O": [108]}, "centre's_charge_e": {"intrinsic": 1.8, "Bader": 2.69}, "dipole_moment_D": 5.62, "highest_filled_level_eV": -8.93, "orbital_gap_eV": 4.0, "zero_point_energy_kJ_per_mol": 23.9, "entropy_at_298_K_J_per_mol_K": 289, "strongest_harmonic_infrared_bands_[cm⁻¹,km/mol]": [[285, 24], [352, 3], [972, 380], [1058, 3]], "atoms_Å": "W 0.000 0.000 0.000; O 1.286 -0.887 -0.694; O 0.515 1.623 0.154; O -0.260 -0.612 1.575"}}, {"species": "WO2", "name": "tungsten dioxide", "formula": "O2W", "spin": "singlet", "⟨S²⟩_in_ωB97M-V": 0.443, "spins_tried": ["singlet", "triplet"], "electronic_energies_of_other_low_spins_over_this_one_kJ_per_mol": {"triplet": {"ωB97M-V": 20.7, "PBE0-D3(BJ)": 12.4, "r²SCAN-D4": 12.0, "ωB97M(2)": 24.9}}, "starts_relaxed": {"by the learned potential": 18, "by DFT, until clearly higher": 6}, "in_PBE0-D3(BJ)": {"bonds_to_the_centre": [{"ligand": "O", "count": 2, "distances_Å": {"W–O": 1.678}, "bond_order": 2.07, "relaxed_force_constant_N_per_m": 946, "ligand's_intrinsic_charge_e": -0.52}], "angles_degrees": {"O–W–O": [107]}, "centre's_charge_e": {"intrinsic": 1.04, "Bader": 1.71}, "centre's_intrinsic_spin_population": 0.0, "dipole_moment_D": 3.6, "highest_filled_level_eV": -6.95, "orbital_gap_eV": 3.68, "zero_point_energy_kJ_per_mol": 14.7, "entropy_at_298_K_J_per_mol_K": 273, "strongest_harmonic_infrared_bands_[cm⁻¹,km/mol]": [[346, 1], [1029, 169], [1082, 70]], "atoms_Å": "W 0.000 0.000 0.000; O 1.501 0.748 0.060; O -1.001 0.999 -0.902"}}, {"species": "O", "name": "oxygen atom", "formula": "O", "smiles": "[O]", "spin": "triplet", "⟨S²⟩_in_ωB97M-V": 2.004}], "notes_on_the_results": {"doubts": ["In ωB97M-V, WO2 is a mixture of spins (⟨S²⟩ is 0.44, against 0.00 for a pure singlet), and its energy isn't corrected for that."]}, "run_times": ["search over shapes, conformers and spins, with the learned potential OrbMol-v2, 2 runs (3 to 4 atoms): 13 to 24 s each on 4 vCPUs (AMD EPYC).", "PBE0-D3(BJ) relaxations and vibrations, in the DFT code, 3 runs (1 to 4 atoms): 5 to 537 s each on 4 vCPUs (AMD EPYC, Intel Xeon).", "single points in four functionals, with PBE0's charges and bond orders, in the DFT code, 4 runs (1 to 4 atoms): 4 to 102 s each on 4 vCPUs (AMD EPYC).", "PBE0 single points without and with spin–orbit coupling, in the DFT code, 3 runs (1 to 4 atoms): 5 to 19 s each on 4 vCPUs (AMD EPYC).", "CCSD(T) in a triple-zeta basis, and MP2 in a quadruple-zeta one, in the DFT code, 2 runs (3 to 4 atoms): 7 to 28 s each on 8 vCPUs (AMD EPYC).", "CCSD(T) in a triple-zeta basis, and MP2 in a quadruple-zeta one, in the DFT code (1 atoms): 4 s on 4 vCPUs (AMD EPYC).", "PBE0-D3(BJ) single points of the two unrelaxed fragments, in the DFT code (3 atoms): 37 s on 4 vCPUs (AMD EPYC)."]}